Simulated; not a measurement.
{"material": "amorphous As₂₈Sb₂₇Te₄₅", "family": "selector and phase-change alloys", "design": {"base": "Te", "second": "As", "second_percent": 28, "third": "Sb", "third_percent": 27, "fourth": null, "fourth_percent": 0}, "nominal_atomic_percent": {"As": 28.0, "Sb": 27.0, "Te": 45.0}, "method": "One cell of this glass, which learned potentials quenched from the melt and DFT then relaxed. One cell's values scatter about the glass's. The melts were cooled under a load, which was chosen to bring six trial glasses near their measured densities. So fast a quench leaves more disorder than a real glass has, and the composition may really crystallise or unmix. VASP then calculated the cells in r²SCAN+rVV10 at one k-point, without spin. A cell counts as relaxed if no force is over 0.15 eV/Å. A learned potential proposes how the ions follow a strain or a field, and directions in which it slides are pinned. That can leave one cell's modulus a fifth too high. The moduli are Voigt's averages, an upper bound. Neighbours are counted within 0.4 Å of the sum of their covalent radii but not across four-membered rings, and their means are over the atoms. The mean bond length averages each kind of bond's median. The formation energy is from the elements' crystals and molecules, whose runs had their own cutoff and k-meshes, with no correction. The electrons' responses are plain r²SCAN's. The spectrum is of independent electrons on a finer mesh, with the empty bands raised by HSE06's shift. Tauc's line is fitted where α is 100,000 to 400,000 per cm. The index is at 1550 nm, from that spectrum alone. The index leaves out the defects' absorption, below the Tauc gap or under 0.25 eV in r²SCAN. A nearly gapless cell's index can be a fifth from the others'.", "check_against_measurements": {"summary": "Against measurements on chalcogenide films and glasses, this method's mean error, and its root-mean-square error in a change, were: density 3% low and 4% (32 cases, and 1 with no value); Young's modulus 14% low and 20% (32 cases); index 7% high and 11% (18 cases); dielectric constant κ 4% high and 24% (8 cases, and 2 with no value); Tauc gap 22% low and 29% (27 cases). Over amorphous materials of all sorts, they were 1% high and 2% for 50 bond lengths, and 1% high and 13% for 53 coordination numbers. Between like materials the Tauc gap did no better than predicting no change. There were too few cases to judge dielectric constant κ. No formation energy or thermal conductivity was compared.", "properties": {"density": {"bar": "met", "least_change_taken_as_resolved": "10%"}, "Young's modulus": {"bar": "missed, with an error in a change of 20%, against a bar of 13% and 44% for predicting no change", "least_change_taken_as_resolved": "22%"}, "refractive index": {"bar": "missed, with an error in a change of 11%, against a bar of 3.5% and 22% for predicting no change", "least_change_taken_as_resolved": "13%"}, "mean bond length": {"bar": "missed, with an error in a change of 2.7% among films, against a bar of 2% and 22% for predicting no change", "least_change_taken_as_resolved": "4%"}, "mean coordination number": {"bar": "missed, with an error in a change of 13% (15% among films), against a bar of 10% and 69% for predicting no change", "least_change_taken_as_resolved": "17%"}}, "failed": {"Tauc gap, between like materials": "an error in a change of 29%, against a bar of 9% and 24% for predicting no change"}}, "atoms_in_the_cell": {"As": 29, "Sb": 27, "Te": 46}, "density_g_per_cm3": 5.744, "youngs_modulus_gpa": 24.191, "mean_coordination": 2.667, "mean_bond_length_angstrom": 2.755, "formation_energy_ev_per_atom": 0.048, "refractive_index": 4.856, "tauc_gap_ev": 0.697, "bulk_modulus_gpa": 19.286, "shear_modulus_gpa": 9.369, "hse06_gap_between_levels_at_gamma_ev": 0.545, "failures": ["It gave no response to a field. The electrons didn't reach self-consistency."], "structure_from_the_learned_potential": {"cubic_cell_side_angstrom": 14.705, "positions_angstrom": {"As": [[5.255, 13.929, 12.57], [11.523, 5.943, 10.05], [8.416, 3.683, 0.892], [5.183, 10.297, 14.532], [4.066, 9.05, 5.383], [12.647, 7.268, 8.26], [5.718, 11.677, 11.682], [3.065, 11.116, 6.399], [10.253, 1.58, 12.698], [6.6, 13.713, 14.648], [5.001, 2.312, 9.819], [14.632, 5.798, 8.36], [5.029, 12.319, 1.266], [6.671, 13.188, 8.219], [11.396, 14.5, 14.005], [7.97, 7.15, 10.343], [6.639, 4.133, 9.251], [8.691, 0.274, 2.392], [11.88, 13.314, 11.885], [2.003, 11.9, 4.287], [6.202, 2.488, 13.367], [5.529, 1.142, 0.647], [13.31, 1.358, 14.477], [6.422, 4.651, 14.51], [7.102, 2.151, 2.312], [11.784, 0.823, 10.76], [8.687, 3.375, 10.516], [5.853, 11.482, 4.839], [8.815, 5.567, 2.496]], "Sb": [[11.188, 9.877, 12.335], [8.271, 0.339, 5.008], [11.089, 8.788, 2.372], [3.49, 6.806, 14.292], [3.598, 1.022, 6.791], [11.989, 14.21, 7.108], [13.961, 9.31, 2.541], [5.05, 6.018, 11.954], [13.527, 9.735, 6.836], [7.707, 11.232, 6.784], [7.973, 4.052, 5.124], [11.764, 6.398, 5.775], [5.696, 8.617, 1.874], [4.596, 5.917, 7.809], [4.23, 4.691, 1.427], [0.145, 4.172, 0.75], [1.291, 4.58, 4.736], [2.516, 10.281, 14.535], [14.361, 8.151, 13.897], [10.928, 1.771, 2.543], [8.062, 12.389, 10.385], [4.567, 11.839, 9.241], [7.364, 7.917, 5.525], [0.292, 12.984, 9.233], [14.55, 13.04, 12.141], [1.867, 0.843, 3.09], [10.578, 11.594, 1.359]], "Te": [[8.296, 7.614, 0.823], [3.731, 2.915, 4.512], [12.299, 14.058, 3.163], [14.078, 11.47, 4.515], [13.007, 11.117, 0.036], [6.905, 2.438, 7.255], [1.13, 5.797, 12.978], [8.957, 10.763, 13.827], [2.5, 7.086, 6.324], [0.092, 1.159, 12.342], [3.029, 14.161, 9.595], [3.062, 6.639, 10.062], [11.43, 5.571, 2.56], [2.751, 9.489, 3.073], [6.481, 8.492, 11.997], [1.336, 6.225, 2.24], [11.851, 3.502, 13.581], [1.195, 14.499, 5.756], [2.495, 2.599, 0.425], [5.946, 8.526, 7.93], [8.885, 5.996, 6.989], [3.878, 2.834, 12.148], [2.717, 13.14, 14.68], [10.687, 9.156, 5.17], [14.378, 2.619, 3.324], [9.772, 8.981, 9.864], [13.777, 4.707, 10.67], [11.675, 7.357, 13.571], [9.922, 0.215, 8.921], [10.732, 2.251, 5.331], [0.008, 13.771, 1.613], [14.609, 9.399, 11.323], [7.374, 10.772, 2.825], [5.689, 5.82, 4.548], [14.031, 0.917, 8.642], [13.615, 3.984, 6.77], [2.622, 9.958, 11.718], [9.692, 12.636, 5.298], [7.445, 0.231, 11.432], [14.291, 7.545, 4.89], [2.818, 3.206, 8.511], [10.739, 3.714, 8.804], [8.908, 5.368, 12.153], [1.41, 10.026, 8.129], [12.187, 11.779, 8.666], [5.445, 14.022, 4.432]]}}, "structure_relaxed_by_dft": {"cubic_cell_side_angstrom": 14.851, "positions_angstrom": {"As": [[5.289, 14.062, 12.671], [11.822, 5.822, 10.297], [8.407, 3.837, 0.83], [5.094, 10.422, 14.722], [4.048, 9.066, 5.344], [12.944, 7.139, 8.479], [5.609, 11.773, 11.777], [3.103, 11.178, 6.383], [10.134, 1.339, 12.976], [6.623, 13.815, 14.775], [5.066, 2.298, 9.979], [0.233, 5.826, 8.544], [5.007, 12.495, 1.295], [6.736, 13.266, 8.362], [11.643, 14.48, 14.018], [8.158, 7.204, 10.465], [6.768, 4.096, 9.396], [8.901, 0.451, 2.378], [12.081, 13.388, 11.874], [1.867, 11.854, 4.303], [6.212, 2.492, 13.484], [5.597, 1.148, 0.629], [13.523, 1.401, 14.581], [6.376, 4.707, 14.578], [7.178, 2.229, 2.268], [11.746, 0.859, 10.942], [8.757, 3.294, 10.752], [5.856, 11.612, 4.762], [8.529, 5.745, 2.47]], "Sb": [[11.448, 9.959, 12.504], [8.361, 0.372, 4.985], [11.009, 8.803, 2.786], [3.37, 6.958, 14.316], [3.572, 1.004, 6.931], [12.067, 14.357, 7.222], [13.911, 9.221, 2.772], [5.121, 6.229, 12.082], [13.753, 9.791, 7.064], [7.633, 11.35, 6.775], [8.099, 4.031, 5.305], [11.992, 6.315, 6.044], [5.781, 8.873, 1.992], [4.723, 6.054, 7.983], [4.219, 4.97, 1.418], [0.061, 4.001, 0.491], [1.676, 4.861, 4.556], [2.406, 10.45, 14.736], [14.608, 8.003, 13.85], [11.174, 1.891, 2.744], [8.04, 12.301, 10.561], [4.525, 12.024, 9.307], [7.55, 7.9, 5.623], [0.301, 13.181, 9.253], [14.744, 13.11, 12.169], [1.898, 0.929, 3.14], [10.69, 12.484, 0.839]], "Te": [[7.939, 7.571, 0.614], [3.813, 2.928, 4.677], [12.441, 14.215, 3.14], [14.097, 11.545, 4.748], [13.055, 11.118, 0.157], [7.036, 2.422, 7.38], [1.185, 5.685, 12.832], [9.097, 10.989, 13.766], [2.582, 7.146, 6.502], [0.226, 1.145, 12.524], [3.021, 14.366, 9.742], [3.149, 6.912, 10.201], [11.209, 5.996, 2.585], [2.54, 9.439, 3.174], [6.71, 8.623, 12.111], [0.31, 6.655, 1.58], [11.837, 3.322, 13.627], [1.217, 14.688, 5.78], [2.647, 2.807, 0.466], [6.104, 8.637, 7.951], [9.056, 5.987, 7.133], [3.899, 2.905, 12.271], [2.712, 13.305, 0.009], [10.929, 9.022, 5.645], [14.638, 2.841, 3.285], [10.131, 8.855, 9.98], [14.086, 4.371, 10.516], [11.896, 7.367, 13.6], [9.986, 0.126, 9.077], [10.959, 2.335, 5.516], [0.058, 13.958, 1.691], [14.671, 9.865, 11.25], [7.484, 11.024, 2.768], [5.814, 5.825, 4.816], [14.0, 0.928, 8.824], [14.8, 3.953, 6.648], [2.521, 10.22, 11.916], [9.694, 12.781, 5.411], [7.511, 0.061, 11.502], [14.467, 7.512, 5.012], [2.901, 3.223, 8.687], [10.77, 3.684, 9.08], [9.002, 5.395, 12.266], [1.523, 10.205, 8.246], [12.322, 11.866, 8.704], [5.63, 14.18, 4.458]]}}, "run_times": ["melt and quench on a learned NEP in LAMMPS, and an anneal on PET-MAD-S 1.6, 6 runs (98 to 102 atoms): 1,030 to 1,570 s each on 4 vCPUs (AMD EPYC).", "r²SCAN+rVV10 relaxation in VASP, 6 runs (98 to 102 atoms): 710 to 2,574 s each on 16 vCPUs (AMD EPYC, Intel Xeon).", "r²SCAN response to a field in VASP (98 atoms): 6,892 s on 16 vCPUs (AMD EPYC).", "r²SCAN+rVV10 force constants in VASP (98 atoms): 493 s on 16 vCPUs (Intel Xeon).", "r²SCAN+rVV10 elastic constants in VASP, 5 runs (98 to 102 atoms): 985 to 1,616 s each on 16 vCPUs (AMD EPYC, Intel Xeon).", "HSE06 levels in VASP, 4 runs (98 to 102 atoms): 155 to 274 s each on 16 vCPUs (AMD EPYC, Intel Xeon).", "r²SCAN optical spectrum in VASP, 4 runs (98 to 102 atoms): 445 to 905 s each on 16 vCPUs (AMD EPYC, Intel Xeon).", "r²SCAN response to a field in VASP, with no result, 3 runs: 94 to 9,435 s each on 16 vCPUs (AMD EPYC).", "r²SCAN+rVV10 elastic constants in VASP, with no result: 1,751 s on 16 vCPUs (AMD EPYC)."]}